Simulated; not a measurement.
{"formula": "Ca3Cu2Ga7", "space_group": "R-3m", "property": "Bader charges", "method": {"name": "r²SCAN, with Bader's analysis of the density", "program": "our DFT code", "known_error": "In our tests on over 100 crystals, our DFT code's and VASP's mean charges of an element differed by 0.01 e in the median, and by about 0.3 e at most, in perchlorates, where our DFT code's match a calculation with all the electrons."}, "notes": ["Sites are numbered by element in the order of the structure's list, and are given only where an element's atoms differ by 0.05 e or more.", "A Bader charge is not an oxidation state: in a salt it's usually smaller, and in an alloy it also counts how the atoms share the space.", "Our own script averages the atoms' charges, and gives any maximum of the density on a bond between two like atoms of a non-metal or metalloid to those atoms.", "Electrons between the atoms, as in an electride, count as an atom's unless the density has a maximum there."], "structure": {"cell": {"a": 5.491, "c": 25.404}, "sites": [["Ca", "3a", 0, 0, 0], ["Ca", "6c", 0, 0, 0.1427], ["Cu", "6c", 0, 0, 0.3365], ["Ga", "3b", 0, 0, 0.5], ["Ga", "18h", 0.1626, 0.8374, 0.2553]], "relaxed_in": "r²SCAN", "starting_structure": "a calculated one from the Alexandria database"}, "values": {"mean_charges_e": {"Ca": 1.32, "Cu": -0.38, "Ga": -0.46}, "charges_of_unlike_sites_e": {"Ca1": 1.38, "Ca2": 1.29, "Ga1": -0.52, "Ga2": -0.45}, "mean_basin_volumes_Å3": {"Ca": 14.2, "Cu": 15.9, "Ga": 20.9}}, "ground_state": {"method": "r²SCAN", "program": "our DFT code", "energy_above_hull_meV_per_atom": 65, "magnetic_order": "none"}, "run_times": {"this_property": ["Our DFT code, r²SCAN single point with Bader charges (12 atoms, 500 k-points): 33 s on 4 vCPUs (AMD EPYC)."]}}